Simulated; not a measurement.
{"formula": "Nb2V4Ga3N3", "space_group": "C2/c", "property": "orbital make-up of the electronic states", "method": {"name": "r²SCAN, with Löwdin's projections of the states", "program": "our DFT code", "known_error": "In our tests on 61 crystals, our DFT code and VASP agreed within 0.05 eV on a centre and 1 point on a share nine times in ten, but another choice of orbitals often changes a share by 10 to 60% of itself, and typically moves a centre by 0.1 eV, or by 0.3 for an early metal's d and 0.7 for a metal's p."}, "notes": ["Our DFT code projects the states on free atoms' orbitals, made orthogonal by Löwdin's method, and our own script averages over energy, so counts and shares are approximate.", "A shell's centre is the mean energy of the middle 80% of its filled states, over all its element's atoms, and its marks are the means around their 10% and 90% points. Its count includes its share of the bonds, so a formally empty shell has one too.", "What a shell has below the lowest energy that is counted, as in the 2s bands of N, O and F, is left out, so its count can be short.", "Energies are from the Fermi level, and states are counted down to −12 eV, or −17 for Ga 4s. A shell may have gaps between its marks, so its centre is a mean and needn't be a level. Weight in a distant band can pull a mark far out, and the centre too.", "Densities of states are of both spins, and are converged to about 5%, except beside narrow peaks and in dips. Those at the Fermi level are averaged over about 0.1 eV, so beside a steep edge they take in its tail.", "The rest of the states lies in shells that aren't named, such as most elements' outer s, or in no orbital, as between the atoms. Most metals' empty p shells aren't projected on, so their neighbours' counts and shares take in part of that weight."], "caution": "The crystal's structure or ground state is in some doubt; see the notes after the results.", "structure": {"cell": {"a": 8.927, "b": 5.15, "c": 13.105, "beta": 103.48}, "sites": [["Nb", "8f", 0.0458, 0.0834, 0.8885], ["V", "8f", 0.1095, 0.418, 0.0773], ["V", "8f", 0.2232, 0.4155, 0.4229], ["Ga", "4e", 0, 0.4775, 0.25], ["Ga", "8f", 0.2182, 0.1337, 0.2495], ["N", "4c", 0.25, 0.25, 0], ["N", "8f", 0.0789, 0.237, 0.5]], "relaxed_in": "r²SCAN", "starting_structure": "a calculated one from the Open Quantum Materials Database"}, "values": {"filled_shells": {"Nb 4d": {"electrons_per_atom": 3.9, "centre_eV": -3.21, "lower_mark_eV": -7.0, "upper_mark_eV": -0.6}, "V 3d": {"electrons_per_atom": 3.8, "centre_eV": -2.58, "lower_mark_eV": -6.6, "upper_mark_eV": -0.4}, "Ga 4s": {"electrons_per_atom": 1.0, "centre_eV": -7.52, "lower_mark_eV": -10.5, "upper_mark_eV": -3.7}, "Ga 4p": {"electrons_per_atom": 2.3, "centre_eV": -3.96, "lower_mark_eV": -8.5, "upper_mark_eV": -1.7}, "N 2p": {"electrons_per_atom": 4.1, "centre_eV": -6.35, "lower_mark_eV": -7.5, "upper_mark_eV": -4.6}}, "states_at_the_fermi_level_per_eV_per_atom": 0.43, "mean_states_per_eV_per_atom_in_ranges_from_the_fermi_level": {"−1.5 to 0 eV": 0.49, "−0.3 to 0 eV": 0.51, "0 to 0.3 eV": 0.46, "0 to 1.5 eV": 0.72}, "shares_at_the_fermi_level_percent": {"V 3d": 63, "Nb 4d": 22, "Ga 4p": 5, "N 2p": 5, "Ga 4s": 1, "the rest": 4}, "states_at_the_fermi_level_per_eV_per_atom_of_its_element": {"Nb 4d": 0.56, "V 3d": 0.8, "Ga 4s": 0.024, "Ga 4p": 0.092, "N 2p": 0.087}}, "ground_state": {"method": "r²SCAN", "program": "our DFT code", "energy_above_hull_meV_per_atom": 47, "magnetic_order": "antiferromagnetic"}, "notes_on_the_results": {"notes": ["Within 1.5 eV of the Fermi level the density of states, per eV and atom and averaged over about 0.1 eV, is highest (0.97) at +1.45 eV. Within 1.5 eV of the Fermi level it is lowest (0.37) at −1.00 eV.", "The remaining notes are on the crystal's structure and ground state.", "Only some starts reach its moments, and DFT often gives such a metal moments that the real one lacks, so this one's may not be real."]}, "run_times": {"this_property": ["Our DFT code, r²SCAN single point with density of states (24 atoms, 8×8×8 k-mesh, 15×15×15 k-mesh for the density of states, spin-polarised): 33 min on 16 vCPUs (Intel Xeon)."]}}